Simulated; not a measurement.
{"formula": "Cs2Cd3Te4", "space_group": "Ibam", "property": "relaxed structure and ground state", "method": {"name": "AM05", "program": "VASP 6.6.1", "in_general": "The crystal is relaxed with density functional theory in VASP, a plane-wave PAW code, using AM05, a GGA functional, with spin. DFT starts from a learned potential's guess (PET-MAD or PET-OMat) where that lies near the starting structure, and from the starting structure too where the guess goes far. A few collinear magnetic orders are tried wherever a moment survives, and the relaxation keeps the starting symmetry unless such an order lowers it. All this is at 0 K, for perfectly ordered crystals, without zero-point energy, spin–orbit coupling, a Hubbard U or long-range dispersion forces. VASP gives the energies, forces and stresses, and our own optimiser moves the atoms and the cell, with the stress corrected for the finite cutoff.", "caveats": ["Spin–orbit coupling, which is left out, may narrow this gap. In our tests on 257 tellurides, pooled over methods from PBE and r²SCAN to hybrids and G₀W₀, it took 0.2 eV off the gap in the median, and up to 0.6."]}, "structure": {"cell": {"a": 6.773, "b": 13.268, "c": 15.592}, "sites": [["Cs", "8j", 0.2325, 0.3762, 0], ["Cd", "4a", 0, 0, 0.25], ["Cd", "8g", 0, 0.2713, 0.25], ["Te", "16k", 0.2237, 0.8685, 0.3567]], "relaxed_in": "AM05", "starting_structure": "a measured one from the Crystallography Open Database", "before_relaxation": {"space_group": "Ibam", "cell": {"a": 6.667, "b": 13.01, "c": 15.39}, "sites": [["Cs", "8j", 0.2312, 0.378, 0], ["Cd", "4a", 0, 0, 0.25], ["Cd", "8g", 0, 0.2719, 0.25], ["Te", "16k", 0.2264, 0.8697, 0.3593]]}}, "values": {"volume_Å3_per_atom": 38.92, "density_g_per_cm3": 5.28, "formation_energy_eV_per_atom": -0.694, "band_gap_eV": 1.66, "least_direct_gap_eV": 1.66, "magnetic_order": "none"}, "measured": ["Measured at an unlisted temperature: a = 6.667 Å, b = 13.010 Å and c = 15.390 Å (Narducci and Ibers, Journal of Alloys and Compounds 306, 170, 2000; COD 1521662). The relaxed volume is 5.0% larger. In the measured cell, the relaxed fractional coordinates put every atom within 0.05 Å of its measured place."], "notes_on_the_results": {"notes": ["Relaxed Cs₂Cd₃Te₄: space group Ibam, 18 atoms in the primitive cell, 38.92 Å³ per atom, 5.28 g/cm³", "Neighbours: Cs has 8 Te at 3.94 to 4.11 Å [CsTe₈ cube]. Cd1 has 4 Te at 2.85 Å [CdTe₄ tetrahedron, angles 104 to 116°]. Cd2 has 4 Te (2 at 2.82 and 2 at 2.92 Å) and 2 Cd at 3.43 Å [CdTe₄ tetrahedron, angles 101 to 126°]. Te has 3 Cd (1 at 2.82, 1 at 2.85 and 1 at 2.92 Å) and 4 Cs at 3.94 to 4.11 Å.", "Formation energy: −0.694 eV per atom, from bcc Cs (space group Im-3m), hcp Cd (space group P6_3/mmc) and trigonal Te (space group P3_121).", "Magnetism: no moments survive from a start with parallel spins.", "Band gap (AM05): 1.66 eV, direct, at Γ. Spin–orbit coupling, which is left out, may narrow this gap. In our tests on 257 tellurides, pooled over methods from PBE and r²SCAN to hybrids and G₀W₀, it took 0.2 eV off the gap in the median, and up to 0.6."]}, "run_times": {"this_calculation": ["VASP, AM05 single point (18 atoms, 16 k-points, spin-polarised, light settings): 2.1 min on 32 vCPUs (AMD EPYC).", "The learned potential PET-OMat, finite-difference Hessian to precondition DFT's relaxation, 2 runs (18 atoms): 8 s each on 4 vCPUs (Intel Xeon).", "VASP, AM05 relaxation, 2 runs (18 atoms): 3.3 min (45 k-points, 3 steps) and 3.5 min (16 k-points, 4 steps) on 32 vCPUs.", "VASP, AM05 single point with band energies (18 atoms, 24 k-points, bands at 33 k-points): 2.4 min on 32 vCPUs (AMD EPYC).", "Together these used 6.0 vCPU-hours."]}}